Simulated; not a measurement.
{"formula": "Mg7Mn5O12", "space_group": "P3m1", "property": "magnetic ground state among collinear orders", "method": {"name": "r²SCAN+U (U = 1.7 eV on Mn)", "program": "dft", "known_error": "On oxides and halides with a U in our tests, it told rightly whether a magnet has a net moment or is an antiferromagnet in 158 of 184, missed measured ordered moments by 0.3 μB on average, and gave an order to 10 of 11 that really have none. Its competing phases and elements may have used any of our builds. Put on one zero, their energies agreed within 0.13 meV per atom in nine of ten, but about one magnetic run in fifty ended in another state."}, "notes": ["The moments are spins alone, and a site's is that within a sphere whose radius is about 0.4 of its atom's shortest bond.", "A label such as Mn1 counts that element's sites, in the structure's order.", "In our tests on oxides of divalent Mn or Ni, the gap in r²SCAN with a U was mostly too narrow, by up to 1.8 eV."], "caution": "Some of these results are doubtful; see the notes after them.", "values": {"magnetic_order": "antiferromagnetic", "kind_of_order_is_decided_in_this_method": true, "net_moment_μB_per_formula_unit": 0.0, "site_moments_μB": {"Mn1": [4.22, -4.22], "Mn2": [4.22, -4.22], "Mn3": [4.25, -4.25], "Mn4": [4.22, -4.22], "Mn5": [4.22, -4.22], "O2": [0.04, -0.04], "O6": [0.04, -0.04], "O7": [0.04, -0.04], "O8": [0.04, -0.04], "O11": [0.04, -0.04], "O12": [0.04, -0.04]}, "list_of_orders": [{"order": "the ground state's order (spins opposed in 2/3 of the Mn1–Mn1 pairs at 3.05 Å, all of the Mn1–Mn4 pairs at 4.40 Å, all of the Mn2–Mn5 pairs at 4.40 Å, 1/3 of the Mn1–Mn3 pairs at 5.34 Å, 1/3 of the Mn2–Mn4 pairs at 5.34 Å and none of the Mn3–Mn5 pairs at 14.67 Å)", "energy_meV_per_magnetic_atom": -61}, {"order": "spins opposed in 2/3 of the Mn1–Mn1 pairs at 3.05 Å, all of the Mn1–Mn4 pairs at 4.40 Å, all of the Mn2–Mn5 pairs at 4.40 Å, 1/3 of the Mn1–Mn3 pairs at 5.34 Å, 1/3 of the Mn2–Mn4 pairs at 5.34 Å and all of the Mn3–Mn5 pairs at 14.67 Å", "energy_meV_per_magnetic_atom": -61}, {"order": "spins opposed in 2/3 of the Mn1–Mn1 pairs at 3.05 Å, all of the Mn1–Mn4 pairs at 4.40 Å, all of the Mn2–Mn5 pairs at 4.40 Å, 1/3 of the Mn1–Mn3 pairs at 5.34 Å, 2/3 of the Mn2–Mn4 pairs at 5.34 Å and all of the Mn3–Mn5 pairs at 14.67 Å", "energy_meV_per_magnetic_atom": -61}, {"order": "parallel spins", "energy_meV_per_magnetic_atom": 0}]}, "structure": {"cell": {"a": 3.035, "c": 30.089}, "sites": [["Mg", "1a", 0, 0, 0], ["Mg", "1a", 0, 0, 0.2404], ["Mg", "1a", 0, 0, 0.4885], ["Mg", "1a", 0, 0, 0.7443], ["Mg", "1b", "1/3", "2/3", 0.0802], ["Mg", "1b", "1/3", "2/3", 0.3206], ["Mg", "1c", "2/3", "1/3", 0.1603], ["Mn", "1b", "1/3", "2/3", 0.5724], ["Mn", "1b", "1/3", "2/3", 0.8282], ["Mn", "1c", "2/3", "1/3", 0.4045], ["Mn", "1c", "2/3", "1/3", 0.6603], ["Mn", "1c", "2/3", "1/3", 0.9161], ["O", "1a", 0, 0, 0.1202], ["O", "1a", 0, 0, 0.3598], ["O", "1a", 0, 0, 0.6164], ["O", "1a", 0, 0, 0.8721], ["O", "1b", "1/3", "2/3", 0.2003], ["O", "1b", "1/3", "2/3", 0.4492], ["O", "1b", "1/3", "2/3", 0.705], ["O", "1b", "1/3", "2/3", 0.9608], ["O", "1c", "2/3", "1/3", 0.0401], ["O", "1c", "2/3", "1/3", 0.2805], ["O", "1c", "2/3", "1/3", 0.5278], ["O", "1c", "2/3", "1/3", 0.7835]], "relaxed_in": "r²SCAN+U (U = 1.7 eV on Mn)", "starting_structure": "a calculated one from the Materials Project"}, "ground_state": {"method": "r²SCAN+U", "program": "dft", "energy_above_hull_meV_per_atom": 16}, "notes_on_the_results": {"notes": ["By their coarse meshes of k-points, the list's energies can be several meV off.", "Spins are opposed in 2/3 of the Mn1–Mn1 pairs at 3.03 Å and in 2/3 of the Mn2–Mn2 pairs at 3.03 Å. The pairs that O bridges at over 140° are Mn–O–Mn at 4.39 Å (180°), all opposed.", "This is the lowest state found from 42 collinear starts. The list's distances and energies, per Mn, are from rougher runs with fewer k-points, on the structure relaxed from parallel spins. With the two compared states relaxed and with the full k-points, this state lies 64 meV per Mn below parallel spins. The list leaves out further states, from −61 up.", "In its magnetic order, a distortion strains the crystal by up to 0.4% and shifts atoms by up to 0.03 Å, which is averaged out in the structure that is given."]}}